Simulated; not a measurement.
{"formula": "Y3Pd2Si3", "space_group": "Cmcm", "property": "Seebeck coefficient against doping and temperature", "of": {"carriers": "holes"}, "method": {"name": "Boltzmann equation at a constant relaxation time, on r²SCAN's bands with spin–orbit coupling", "program": "The DFT code and BoltzTraP2 26.3.1", "known_error": "In our tests on six undoped semimetals at 300 K, it had the wrong sign in four, and missed the measured coefficients by 9 to 177 μV/K. In later tests with the DFT code on ScAs and WSi₂, whose bands overlap by over 1 eV, it had the right signs, and missed their small coefficients by up to 7 μV/K. Our only test on a doped crystal whose bands overlap by over 0.1 eV in r²SCAN was Cu₃SbSe₄, which is really a semiconductor, and there it missed measured coefficients by up to 340 μV/K. Our checks add no k-points between the lines that a note describes, so a value can occasionally be off by several times what they show, above all where many bands cross near an edge, as in a supercell."}, "notes": ["Each mass is that of one parabolic band with as many holes and the same conductivity or Seebeck coefficient. Those are of the holes alone, and count the undoped crystal's own among them.", "The values without an axis are for grains of all orientations side by side.", "While one sign of carrier conducts, the coefficient depends on how the relaxation time changes with energy, and not on its length. The second set of values has scattering in proportion to the density of states, which in doped crystals missed measurements by more, nearly always falling short, and sometimes had the wrong sign. Among undoped semimetals it had the measured sign in CoSi, NbP, NbAs, TaAs and ScAs, but on r²SCAN's bands not in Fe₂VAl.", "Doping only moves the Fermi level in the static crystal's bands, which is crude at 10²¹ per cm³. Phonon drag and polarons are left out, and whether the crystal can be so doped or so heated isn't calculated."], "caution": "Some of these results are doubtful; see the notes after them.", "structure": {"cell": {"a": 4.255, "b": 10.408, "c": 14.189}, "sites": [["Y", "4c", 0, 0.1317, 0.25], ["Y", "8f", 0, 0.4087, 0.1096], ["Pd", "8f", 0, 0.2995, 0.5965], ["Si", "4c", 0, 0.8358, 0.25], ["Si", "8f", 0, 0.1052, 0.0392]], "relaxed_in": "r²SCAN", "starting_structure": "a calculated one from the Materials Project"}, "values": {"net_doping_per_cm3": [1e+18, 1e+19, 1e+20, 1e+21], "seebeck_coefficient_microvolt_per_K": {"300 K": [4, 4, 4, 4], "600 K": [9, 9, 9, 10], "900 K": [14, 14, 14, 14]}, "seebeck_coefficient_with_scattering_by_density_of_states_microvolt_per_K": {"300 K": [-14, -14, -13, -5], "600 K": [-13, -13, -13, -9], "900 K": [-7, -7, -7, -8]}, "seebeck_coefficient_by_axis_microvolt_per_K": {"a": {"300 K": [9, 9, 9, 10], "600 K": [19, 19, 19, 20], "900 K": [28, 28, 28, 29]}, "b": {"300 K": [-1, -1, -1, 0], "600 K": [1, 1, 1, 0], "900 K": [3, 3, 2, 1]}, "c": {"300 K": [-3, -3, -3, -4], "600 K": [-5, -5, -5, -2], "900 K": [-8, -8, -7, 0]}}, "conductivity_over_relaxation_time_1e18_per_ohm_m_s": {"300 K": [130, 130, 130, 140], "600 K": [130, 130, 130, 140], "900 K": [130, 130, 130, 140]}, "conductivity_over_relaxation_time_by_axis_1e18_per_ohm_m_s": {"a": {"300 K": [190, 190, 190, 200], "600 K": [190, 190, 190, 210], "900 K": [190, 190, 190, 210]}, "b": {"300 K": [170, 170, 170, 170], "600 K": [170, 170, 170, 170], "900 K": [170, 170, 170, 170]}, "c": {"300 K": [44, 44, 44, 42], "600 K": [44, 44, 44, 43], "900 K": [45, 45, 45, 44]}}, "undoped_seebeck_coefficient_microvolt_per_K": {"300 K": 4, "600 K": 9, "900 K": 14}, "undoped_seebeck_coefficient_with_scattering_by_density_of_states_microvolt_per_K": {"300 K": -14, "600 K": -13, "900 K": -7}, "undoped_seebeck_coefficient_by_axis_microvolt_per_K": {"a": {"300 K": 9, "600 K": 19, "900 K": 28}, "b": {"300 K": -1, "600 K": 1, "900 K": 3}, "c": {"300 K": -3, "600 K": -5, "900 K": -8}}, "undoped_conductivity_over_relaxation_time_1e18_per_ohm_m_s": {"300 K": 130, "600 K": 130, "900 K": 130}, "undoped_conductivity_over_relaxation_time_by_axis_1e18_per_ohm_m_s": {"a": {"300 K": 190, "600 K": 190, "900 K": 190}, "b": {"300 K": 170, "600 K": 170, "900 K": 170}, "c": {"300 K": 44, "600 K": 44, "900 K": 45}}, "undoped_carriers_of_each_sign_per_cm3": {"300 K": 3.5e+21, "600 K": 3.5e+21, "900 K": 3.5e+21}, "fermi_level_below_the_valence_band_top_eV": {"300 K": [1.11, 1.11, 1.12, 1.17], "600 K": [1.11, 1.11, 1.11, 1.17], "900 K": [1.1, 1.1, 1.11, 1.16]}, "conductivity_mass_in_electron_masses": {"300 K": [1.0, 1.0, 1.1, 1.2], "600 K": [1.0, 1.0, 1.1, 1.2], "900 K": [1.1, 1.1, 1.1, 1.2]}, "seebeck_mass_in_electron_masses": {"300 K": [0.5, 0.5, 0.52, 0.74], "600 K": [0.62, 0.62, 0.63, 0.74], "900 K": [0.72, 0.72, 0.73, 0.78]}, "highest_power_factor_over_relaxation_time_1e10_W_per_m_K2_s": {"300 K": 0.27, "600 K": 1.3, "900 K": 2.9}, "doping_at_that_power_factor_per_cm3": {"300 K": 1e+21, "600 K": 1e+21, "900 K": 1e+21}, "seebeck_coefficient_at_that_power_factor_microvolt_per_K": {"300 K": 4, "600 K": 10, "900 K": 14}, "overlap_of_these_bands_eV": 1.78}, "ground_state": {"method": "r²SCAN", "program": "dft", "energy_above_hull_meV_per_atom": 4, "magnetic_order": "none"}, "notes_on_the_results": {"notes": ["The undoped crystal's own electrons and holes change the coefficient by 10 μV/K or more up to 10²¹ per cm³ at 300 K, up to 10²¹ at 600 K and up to 10²¹ at 900 K, and the second set's often at heavier doping and lower temperature too. Those values hang on the overlap, and on giving electrons and holes the same relaxation time. HSE06 gives these bands no gap.", "The bands have an overlap of 1.78 eV, against an overlap of 1.76 eV without spin–orbit coupling. A narrow gap or an overlap can change much with the method, and these results with it.", "The sums count the calculated bands' states within 1.2 eV of the band edges, with BoltzTraP2's limit on the Fermi function's argument (fd._FD_XMAX) set to 60. For the second set, our script finds the mean squared velocity at each energy in bins of 0.005 meV, on up to eight randomly shifted k-meshes.", "BoltzTraP2 interpolated the bands from 2,438 k-points that symmetry leaves distinct, and misses further points in and around the overlap by about 2 meV. The crystal's lattice planes lie up to 14.2 Å apart, so each k-point near a band edge was put on a line of 12 across the zone, at right angles to those planes. As a check, the sums were repeated with lines of half as many, and with a Fourier series that is smoother from one line to the next, and on a coarser mesh of the interpolated bands, each time with other random shifts. That changes the given tables of Seebeck coefficients and conductivities by 3% or less, with a coefficient's size taken as at least 86 μV/K and at most 500.", "If the real crystal has a gap, even HSE06 may leave it too narrow or closed, since the structure was relaxed without one, which can move the bonds that set it.", "The undoped values hang on the overlap, and the coefficient above all on the assumption that electrons and holes have the same relaxation time. At 300, 600 and 900 K the two sets disagree even in its sign, so the bands alone don't settle it.", "The highest power factor is sought among the dopings of 10¹⁷ to 10²¹ per cm³ that give the coefficient the carriers' own sign, and leave the Fermi level within 0.5 eV of the overlap. At 300, 600 and 900 K it is still rising at one of those limits. At 300, 600 and 900 K its coefficient is under 100 μV/K in size, so the carriers' own conduction of heat would leave a poor thermoelectric."]}, "run_times": {"this_property": ["r²SCAN+SOC single point with band energies, 15 runs (16 atoms, 160 k-points): from 51 s (bands at 40 k-points) to 4.9 min (bands at 208 k-points) on 16 vCPUs, summing to 36 min.", "BoltzTraP2, band interpolation and Boltzmann transport, 2 runs (16 atoms, 22 bands, 2,438 irreducible k-points): 2.0 to 3.2 min each on 4 vCPUs.", "BoltzTraP2, band interpolation and Boltzmann transport, 2 runs (16 atoms, 22 bands): 2.9 min (2,012 irreducible k-points) and 3.0 min (2,438 irreducible k-points) on 16 vCPUs (AMD EPYC).", "Together these used 11 vCPU-hours."]}}